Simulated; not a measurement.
{"formula": "K2SrAsS4", "space_group": "P1", "property": "relaxed structure and formation energy", "method": {"name": "r²SCAN+rVV10", "program": "dft"}, "notes": ["A learned potential took the relaxation's first steps, and DFT finished it. No distortion of lower symmetry was looked for, except any that an order of spins or orbitals brings, so the crystal may be unstable against one.", "The hull is built from a list of measured and predicted phases of these elements, in the same method. Most of those were relaxed by a learned potential and then loosely by DFT, which in a few left the potential's cell as it was.", "A label such as K1 counts that element's sites, in the structure's order.", "Our list of phases has no other structure of this formula, so none was compared.", "The gap in r²SCAN+rVV10 is typically 20 to 30% too narrow, by our tests."], "values": {"formation_energy_eV_per_atom": -1.274, "energy_above_hull_meV_per_atom": 73, "cohesive_energy_eV_per_atom": 3.67, "band_gap_eV": 1.96, "gap_is_direct": false, "least_direct_gap_eV": 1.99, "density_g_per_cm3": 2.72, "volume_Å3_per_atom": 28.14, "magnetic_order": "none", "dimensions_of_bonding": 3, "is_polar": true, "nearest_neighbours_Å": {"As–S": 2.16, "Sr–S": 2.83, "K–S": 3.04}, "neighbours": {"K1": "5 S at 3.09 to 3.29 Å and 1 As at 3.24 Å [2 more As at 3.81 to 3.91 Å]", "K2": "6 S at 3.22 to 3.33 Å", "K3": "7 S (6 at 3.04 to 3.43 and 1 at 3.96 Å), 1 As at 3.86 Å, 1 K at 3.91 Å and 2 Sr at 3.94 and 4.04 Å [1 more As at 4.47 Å]", "K4": "8 S at 3.14 to 3.69 Å", "Sr1": "6 S at 2.83 to 3.23 Å", "Sr2": "6 S at 2.83 to 3.27 Å", "As1": "3 S (1 at 2.24, 1 at 2.26 and 1 at 2.28 Å) and 2 K at 3.24 and 3.86 Å", "As2": "4 S at 2.16 to 2.20 Å [AsS₄ tetrahedron]", "S1, S4 and S6": "1 As at 2.16 to 2.24 Å, 1 Sr at 2.94 to 3.08 Å and 3 K at 3.09 to 3.34 Å", "S2": "1 As at 2.28 Å, 2 Sr at 3.02 and 3.27 Å and 3 K (1 at 3.28, 1 at 3.35 and 1 at 3.44 Å)", "S3": "1 As at 2.17 Å, 1 Sr at 3.11 Å and 4 K at 3.14 to 3.43 Å", "S5 and S8": "1 As at 2.20 to 2.26 Å, 2 Sr at 3.06 to 3.23 Å and 3 K (2 at 3.25 to 3.35 and 1 at 3.69 to 3.96 Å)", "S7": "2 Sr at 2.83 Å and 4 K at 3.04 to 3.22 Å"}, "shortest_distances_of_other_pairs_Å": {"K–K": 3.8, "K–Sr": 3.92, "Sr–Sr": 3.93}, "lowest_mixture_of_other_formulas": [{"formula": "K3AsS4", "space_group": "Pnma", "share_of_atoms": 0.5, "formation_energy_eV_per_atom": -1.056, "structure_is_from": "the Materials Project"}, {"formula": "SrS", "space_group": "Fm-3m", "share_of_atoms": 0.25, "formation_energy_eV_per_atom": -2.489, "structure_is_from": "the Materials Project"}, {"formula": "KAsS2", "space_group": "Cc", "share_of_atoms": 0.25, "formation_energy_eV_per_atom": -0.784, "structure_is_by_analogy": true}], "energy_above_that_mixture_meV_per_atom": 73}, "structure": {"cell": {"a": 7.612, "b": 8.163, "c": 8.206, "alpha": 66.73, "beta": 75.2, "gamma": 78.68}, "sites": [["K", "1a", 0, 0, 0], ["K", "1a", 0.0045, 0.9433, 0.4921], ["K", "1a", 0.0486, 0.4836, 0.112], ["K", "1a", 0.5125, 0.9298, 0.4786], ["Sr", "1a", 0.553, 0.4146, 0.4417], ["Sr", "1a", 0.5738, 0.3945, 0.9225], ["As", "1a", 0.0651, 0.3877, 0.683], ["As", "1a", 0.5111, 0.922, 0.9941], ["S", "1a", 0.2129, 0.2773, 0.4688], ["S", "1a", 0.2567, 0.5722, 0.6788], ["S", "1a", 0.3167, 0.0921, 0.1192], ["S", "1a", 0.3724, 0.7626, 0.9169], ["S", "1a", 0.6841, 0.0996, 0.7572], ["S", "1a", 0.6891, 0.7548, 0.1777], ["S", "1a", 0.7611, 0.2308, 0.2142], ["S", "1a", 0.8308, 0.576, 0.5643]], "relaxed_in": "r²SCAN+rVV10", "before_relaxation": {"source": "a calculated one from the Alexandria database", "space_group": "P1", "cell": {"a": 7.736, "b": 8.29, "c": 8.394, "alpha": 66.44, "beta": 75.7, "gamma": 78.5}, "sites": [["K", "1a", 0, 0, 0], ["K", "1a", 0.0056, 0.9451, 0.4876], ["K", "1a", 0.0481, 0.4828, 0.0924], ["K", "1a", 0.5153, 0.9308, 0.4632], ["Sr", "1a", 0.5614, 0.412, 0.4355], ["Sr", "1a", 0.5734, 0.3907, 0.919], ["As", "1a", 0.0772, 0.3842, 0.6669], ["As", "1a", 0.5157, 0.9181, 0.9851], ["S", "1a", 0.2215, 0.2921, 0.4438], ["S", "1a", 0.2639, 0.5686, 0.6681], ["S", "1a", 0.3228, 0.0864, 0.1094], ["S", "1a", 0.3781, 0.765, 0.9016], ["S", "1a", 0.688, 0.0994, 0.7562], ["S", "1a", 0.6928, 0.7502, 0.1704], ["S", "1a", 0.7613, 0.2315, 0.208], ["S", "1a", 0.8307, 0.5682, 0.5703]]}}, "notes_on_the_results": {"notes": ["Through its 6 S, each Sr shares a face with 1 Sr, an edge with 1 As, and corners with 1 Sr (Sr–S–Sr 99°) and 3 As. Through its 3 S, As1 shares an edge with 1 Sr, and corners with 3 Sr. Through its 4 S, As2 shares an edge with 1 Sr, and corners with 3 Sr. That count leaves out K.", "The formation energy is relative to bcc K, fcc Sr (ferromagnetic in r²SCAN+rVV10, unlike the real metal; the moments lower that metal by about 8 meV per Sr atom), grey As and orthorhombic S₈.", "No moments survive from a start with parallel spins.", "The band gap is indirect, from a point near k = (0.35, 0.04, −0.13) to a point near k = (0.15, 0.24, −0.3). The least direct gap lies at a point near k = (0.33, 0.1, −0.17). Here k is in the reciprocal axes of the conventional cell."], "on_the_method": {"known_error": "On compounds with a large volume per atom in our tests, it missed measured formation enthalpies by 0.06 eV per atom and volumes by 1.7% on average. Its competing phases and elements may have used any of our builds. Put on one zero, their energies agreed within 0.13 meV per atom in nine of ten, but about one magnetic run in fifty ended in another state."}}, "run_times": {"relaxation_and_ground_state": ["The learned potential PET-MAD, first guess at the structure, which DFT may not use (16 atoms): 14 s on 4 vCPUs (Intel Xeon).", "r²SCAN+rVV10 single point, 2 runs (16 atoms): 17 s (3×3×3 k-mesh, spin-polarised) and 23 s (100 k-points) on 16 vCPUs (Intel Xeon).", "r²SCAN+rVV10 relaxation (16 atoms, 3×3×3 k-mesh, 7 steps): 23 s on 16 vCPUs (Intel Xeon).", "r²SCAN+rVV10 single point with band energies, 3 runs (16 atoms, 3×3×3 k-mesh): from 25 s (bands at 118 k-points) to 42 s (bands at 90 k-points) on 16 vCPUs (Intel Xeon), summing to 1.8 min.", "Together these used 46 vCPU-minutes."]}}